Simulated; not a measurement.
{"formula": "CaAu6In", "space_group": "Pm-3", "property": "orbital make-up of the electronic states", "method": {"name": "r²SCAN, with Löwdin's projections of the states", "program": "our DFT code", "known_error": "In our tests on 61 crystals, our DFT code and VASP agreed within 0.05 eV on a centre and 1 point on a share nine times in ten, but another choice of orbitals often changes a share by 10 to 60% of itself, and typically moves a centre by 0.1 eV, or by 0.3 for an early metal's d and 0.7 for a metal's p."}, "notes": ["Our DFT code projects the states on free atoms' orbitals, made orthogonal by Löwdin's method, and our own script averages over energy, so counts and shares are approximate.", "A shell's centre is the mean energy of the middle 80% of its filled states, over all its element's atoms, and its marks are the means around their 10% and 90% points. Its count includes its share of the bonds, so a formally empty shell has one too.", "Energies are from the Fermi level, and states are counted down to −12 eV, or −17 for In 5s and In 5p. A shell may have gaps between its marks, so its centre is a mean and needn't be a level. Weight in a distant band can pull a mark far out, and the centre too.", "Densities of states are of both spins, and are converged to about 5%, except beside narrow peaks and in dips. Those at the Fermi level are averaged over about 0.1 eV, so beside a steep edge they take in its tail.", "The empty d shell of Ca is projected on for the shares, and not for the counts.", "The d shell of Ca is wide enough to take in part of the neighbours' states, so its weight at the Fermi level can be too high.", "These states are calculated without spin–orbit coupling, which would split Au 5d and In 5p."], "caution": "Some of these results are doubtful; see the notes after them.", "values": {"filled_shells": {"Au 5d": {"electrons_per_atom": 9.8, "centre_eV": -4.42, "lower_mark_eV": -6.0, "upper_mark_eV": -3.0}, "In 5s": {"electrons_per_atom": 1.4, "centre_eV": -5.62, "lower_mark_eV": -8.6, "upper_mark_eV": -0.8}, "In 5p": {"electrons_per_atom": 2.3, "centre_eV": -4.16, "lower_mark_eV": -6.9, "upper_mark_eV": -0.6}}, "states_at_the_fermi_level_per_eV_per_atom": 0.28, "mean_states_per_eV_per_atom_in_ranges_from_the_fermi_level": {"−1.5 to 0 eV": 0.27, "−0.3 to 0 eV": 0.24, "0 to 0.3 eV": 0.29, "0 to 1.5 eV": 0.26}, "shares_at_the_fermi_level_percent": {"In 5p": 21, "Au 5d": 17, "Ca 3d": 10, "In 5s": 5, "the rest": 47}, "states_at_the_fermi_level_per_eV_per_atom_of_its_element": {"Ca 3d": 0.23, "Au 5d": 0.061, "In 5s": 0.1, "In 5p": 0.46}}, "structure": {"cell": {"a": 5.389}, "sites": [["Ca", "1a", 0, 0, 0], ["Au", "6f", 0.2511, 0, 0.5], ["In", "1b", 0.5, 0.5, 0.5]], "relaxed_in": "r²SCAN", "starting_structure": "a calculated one from the Alexandria database"}, "ground_state": {"method": "r²SCAN", "program": "our DFT code", "energy_above_hull_meV_per_atom": 93, "magnetic_order": "none"}, "notes_on_the_results": {"notes": ["Within 1.5 eV of the Fermi level the density of states, per eV and atom and averaged over about 0.1 eV, is highest (0.37) at +0.35 eV. Within 1.5 eV of the Fermi level it is lowest (0.15) at +0.70 eV.", "The rest of the states lies in shells that aren't named, such as most elements' outer s, or in no orbital, as between the atoms. At the Fermi level it is so large that the named shells are a poor description. Most metals' empty p shells aren't projected on, so their neighbours' counts and shares take in part of that weight."]}, "run_times": {"this_property": ["Our DFT code, r²SCAN single point with density of states, 2 runs (8 atoms, 7×7×7 k-mesh, 12×12×12 k-mesh for the density of states): 38 s each on 4 vCPUs (Intel Xeon).", "Of these, the runs added for the analysis of the shells (methods run: r²SCAN) used 2.5 vCPU-minutes.", "Of these, the runs added for the analysis of the Fermi level (methods run: r²SCAN) used 2.5 vCPU-minutes.", "A calculation may also rest on runs that weren't added for it."]}}